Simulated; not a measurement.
{"formula": "ScFe4Si2", "space_group": "Pnnm", "property": "magnetic moments under pressure", "method": {"name": "r²SCAN, from cells of slightly less and more volume with the shape and atoms relaxed, at 0 K", "program": "dft", "known_error": "In our tests of r²SCAN on three strongly magnetic metals, the net moment's fall with pressure was within 12% of the measured one in two of them, but three times too small in YFe₂, and in 29 crystals whose d ln m/d ln V was 1 or more, another meta-GGA found no magnetic order in half, and typically differed by a factor of two in the rest."}, "notes": ["The remaining notes are on the crystal's structure and ground state.", "r²SCAN puts the magnetic metals Cr, Fe and Co too low in energy beside many of their compounds, so one that has been made can seem unstable, most of all where that element is among its competing phases.", "r²SCAN can give a metal moments that are too large, or that the real one lacks, and can choose the wrong order."], "values": {"log_moment_slope_with_log_volume": 1.21, "hydrostatic_bulk_modulus_GPa": 139}, "structure": {"cell": {"a": 6.451, "b": 7.336, "c": 3.899}, "sites": [["Sc", "2a", 0, 0, 0], ["Fe", "4g", 0.1512, 0.3887, 0], ["Fe", "4g", 0.423, 0.151, 0], ["Si", "4g", 0.2641, 0.697, 0]], "relaxed_in": "r²SCAN", "starting_structure": "a calculated one from the Materials Project"}, "ground_state": {"method": "r²SCAN", "program": "dft", "energy_above_hull_meV_per_atom": 21, "magnetic_order": "antiferromagnetic"}, "notes_on_the_results": {"notes": ["With 2% less and more volume (steps of 0.02 in ln V), and the shape and atoms relaxed, in the same magnetic order, the pressure changes by +2.89 and −2.65 GPa, which is a bulk modulus of 139 GPa. Each 1% of volume changes a by 0.29%, b by 0.39% and c by 0.32%.", "The integral of the spin density's size, which is 1.44 μB per atom, changes by −2.47% when squeezed and by +2.37% when stretched, so d ln m/d ln V is 1.21.", "The remaining notes are on the crystal's structure and ground state.", "The crystal's relaxation began in space group P4_2/mnm with 14 atoms in the primitive cell, and didn't keep that symmetry."]}, "run_times": {"this_property": ["r²SCAN relaxation in a fixed cell, 8 runs (14 atoms, 480 k-points, spin-polarised): from 38 s (2 steps) to 1.8 min (4 steps) on 16 vCPUs (AMD EPYC), summing to 10 min."]}}